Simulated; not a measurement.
{"formula": "RbAgBrCl", "space_group": "Cmcm", "property": "effective masses", "method": {"name": "r²SCAN+rVV10 without spin–orbit coupling or phonons, as the bare bands' conductivity masses, averaged over each edge's carriers at 300 K", "program": "The DFT code and BoltzTraP2 26.3.1", "known_error": "In our tests against HSE06 with spin–orbit coupling, r²SCAN's mean masses were 8% off for the electrons of 12 semiconductors and 13% off for the holes of nine, which were mostly too light."}, "notes": ["A carrier's mass is the harmonic mean over directions.", "The distance to the next band is the least at one k-point, among the states within 0.1 eV of the edge.", "Coordinates of k are in the reciprocal axes of the conventional cell.", "The remaining notes are on the crystal's structure and ground state.", "r²SCAN+rVV10 puts Cu's and Ag's filled d levels too high, so such a compound's gap is typically 1 to 2 eV too narrow, and can close."], "structure": {"cell": {"a": 4.093, "b": 19.801, "c": 5.611}, "sites": [["Rb", "4c", 0, 0.0716, 0.25], ["Ag", "4c", 0, 0.3059, 0.25], ["Br", "4c", 0, 0.7089, 0.25], ["Cl", "4c", 0, 0.4357, 0.25]], "relaxed_in": "r²SCAN+rVV10", "starting_structure": "a calculated one, made by putting other elements into a structure from the Materials Project or the Crystallography Open Database and relaxing it with the learned potential PET-OMat"}, "values": {"electron_mass_mₑ": 0.37, "electron_masses_by_direction_mₑ": {"along c": 0.35, "along a": 0.38, "along b": 0.39}, "electron_density_of_states_mass_mₑ": 0.37, "effective_density_of_conduction_states_at_300_K_per_cm3": 5.5e+18, "conduction_bottom_at": "Γ", "distance_to_the_next_conduction_band_eV": 1.07, "hole_mass_mₑ": 1.2, "hole_masses_by_direction_mₑ": {"along c": 0.47, "along a": 5.5, "along b": 8.9}, "hole_density_of_states_mass_mₑ": 5.6, "effective_density_of_valence_states_at_300_K_per_cm3": 3.3e+20, "valence_top_at": "near k = (0.36, 0.03, 0.49)", "distance_to_the_next_valence_band_eV": 0.0}, "ground_state": {"method": "r²SCAN+rVV10", "program": "dft", "energy_above_hull_meV_per_atom": 23, "magnetic_order": "none"}, "run_times": {"this_property": ["r²SCAN+rVV10 single point with band energies, 2 runs (8 atoms, 40 k-points): 12 s (bands at 1 k-point) and 19 s (bands at 56 k-points) on 4 vCPUs (Intel Xeon).", "r²SCAN+rVV10 single point with band energies, 5 runs (8 atoms, 40 k-points): from 6 s to 18 s (both of those: bands at 320 k-points) on 16 vCPUs, summing to 55 s.", "BoltzTraP2, band interpolation and Boltzmann transport (8 atoms, 3 bands, 763 irreducible k-points): 38 s on 4 vCPUs (AMD EPYC).", "Together these used 19 vCPU-minutes."]}}